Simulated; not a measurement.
{"formula": "SiC", "space_group": "P6_3mc", "property": "point defect", "of": {"defect": "B on Si's site", "site": ["Si", "2b", "1/3", "2/3", 0.1668]}, "method": {"name": "DD-RSH-CAM supercell at one k-point, with the atoms relaxed from where r²SCAN left them after a search in PBEsol, and corrected for its size, with r²SCAN's changes of energy in a larger supercell of 228 atoms", "program": "VASP 6.6.1, with our DFT code for the band gap and the permittivities, and pydefect 0.10.1 for the correction", "known_error": "Four deep acceptors' levels were 0.4 to 1.2 eV deeper than measured; those tests had no larger supercell and no relaxation in the hybrid."}, "notes": ["Only the nearest neighbours are listed, so longer bonds may be left out. An element's sites are numbered in the order in which the structure lists them.", "The remaining notes are on the crystal's structure and ground state.", "The gap in r²SCAN is typically 20 to 30% too narrow, by our tests."], "caution": "Some of these results are doubtful; see the notes after them.", "values": {"host_band_gap_eV": 3.14, "stable_charges": [1, 0, -1], "further_charges_may_be_stable": true, "transition_levels": [{"charges": "+1/0", "above_valence_band_eV": 0.48, "below_conduction_band_eV": 2.66}, {"charges": "0/-1", "above_valence_band_eV": 0.64, "below_conduction_band_eV": 2.5}], "capture_of_a_carrier": {"charge_before": 0, "captures": "electron", "zero_phonon_line_eV": 2.5, "relaxation_energy_eV": 1.23, "mean_phonon_energy_meV": 59, "huang_rhys_factor": 20.8, "classical_barrier_to_nonradiative_capture_eV": 0.33, "emission_peak_if_radiative_eV": 1.28, "emission_width_at_300_K_eV": 0.7}}, "measured": ["Measured on SiC (6H, P63mc): defect level above the valence band 723 meV (for B, acceptor, cubic site c1).", "Measured on SiC (6H, P63mc): defect level above the valence band 698 meV, or 0.698 eV (for B, acceptor, hexagonal site, photoluminescence).", "Measured on SiC (6H, P63mc): defect level above the valence band 300 meV (for B, acceptor).", "Measured on SiC (6H, P63mc): defect level above the valence band 698 meV (for B, acceptor, hexagonal site, photoluminescence).", "Measured on SiC (6H, P63mc): defect level above the valence band 723 meV (for B, acceptor, cubic site, photoluminescence).", "Measured on SiC (6H, P63mc): defect level above the valence band 0.3 eV (for B, acceptor)."], "structure": {"cell": {"a": 3.078, "c": 15.106}, "sites": [["Si", "2a", 0, 0, 0], ["Si", "2b", "1/3", "2/3", 0.1668], ["Si", "2b", "1/3", "2/3", 0.8333], ["C", "2a", 0, 0, 0.3746], ["C", "2b", "1/3", "2/3", 0.0418], ["C", "2b", "1/3", "2/3", 0.7083]], "relaxed_in": "r²SCAN", "starting_structure": "a measured one from the Crystallography Open Database"}, "ground_state": {"method": "r²SCAN", "program": "our DFT code", "energy_above_hull_meV_per_atom": 0, "magnetic_order": "none"}, "notes_on_the_results": {"notes": ["Charges from +1 to −1 were calculated, in a supercell of 108 atoms whose images lie 9.2 Å apart. There, at one mean-value k-point, away from Γ, VASP relaxed 25 defect structures with PBEsol, and then, with r²SCAN, the best at each charge that the defect held. A relaxation stops, often at its first step in the second functional, once it is predicted to gain under 4 meV more in the first or 8 meV in the second, and that gain is counted. One that runs out of steps may have up to 50 meV left. The size correction (after Kumagai and Oba) uses a static permittivity of 9.8 to 10.2 by axis. Each of three sites of Si had its own search through the charges. The numbers here are for the site Si2, on which the defect costs least in r²SCAN, to within 0.05 eV, at a charge of 0.", "VASP then relaxed the perfect cell and four of the defect's structures in DD-RSH-CAM, on the same lattice. The perfect cell's atoms hardly moved. The valence-band top is the perfect cell's highest level, moved by r²SCAN's step from its k-point to the true top, and the gap of 3.1 eV is DD-RSH-CAM's by our DFT code. DD-RSH-CAM's share of exact exchange falls from 100% at short range to 15% at long range, which is the inverse of the crystal's electronic permittivity, and is half way between at 0.3 Å.", "With r²SCAN, VASP also relaxed the states that are stable or nearly so in a larger supercell, of 228 atoms whose images lie 13.4 Å apart, and corrected them likewise. That changed their energies by +0.14 eV at 0 and −0.03 eV at −1. DD-RSH-CAM wasn't run in that cell, and its energies at those charges are given the same changes. A still larger cell might move a level by up to as much again, either way.", "As the Fermi level rises through the gap, the defect's charge goes from +1 to 0, then −1. (+1/0) lies 0.48 eV above the valence-band top and 2.66 eV below the conduction-band bottom. (0/−1) lies 0.64 eV above the valence-band top and 2.50 eV below the conduction-band bottom.", "Counting from the valence-band top, the study from r²SCAN's energies, in HSE06's gap of 2.9 eV, has (0/−1) at 0.42 eV. That puts (0/−1) 2.50 eV below HSE06's conduction-band bottom. That study's energy at a charge of 0 isn't plain r²SCAN's, whose self-interaction tends to spread a carrier. The trapped hole's energy is taken from its orbital, as calculated in the same structure without that carrier.", "At a charge of −1, it has 4 C at 1.77 Å, where Si had 4 C at 1.89 Å. At a charge of 0, with one unpaired electron and 54% of the atoms' spin on one C, it has 3 C at 1.66 Å, where Si had 4 C at 1.89 Å, and lies 0.4 Å off the site. At a charge of +1, it has 3 C at 1.64 Å, where Si had 4 C at 1.89 Å, and lies 0.4 Å off the site.", "The defect's own relaxation in DD-RSH-CAM gained 0.45 eV at +1, 0.21 eV at 0 and 0.00 eV at −1. With self-interaction taken out, the study in r²SCAN traps a hole 0.42 eV from the valence-band top, at a charge of 0. Methods can differ by half an eV or more on such a carrier, even on one structure.", "At a charge of 0 the defect can capture an electron from the conduction-band bottom, which frees 2.50 eV. The atoms then move, by 1.8 amu^½ Å in mass-weighted distance, and give 1.23 eV to phonons, so the emission peaks at 1.28 eV. Of that relaxation, 0.08 eV is the correction for the cell's size, mostly for the ions' polarisation beyond it. The motion and its forces are only those within the cell. By the forces that set off that motion, the phonons' mean energy is 59 meV, and so the Huang–Rhys factor is 21. That makes the band 0.63 eV wide at half its height in the cold, and 0.70 eV at 300 K. The two states' parabolas cross 0.33 eV up, which is the classical barrier to capture without light. Any error in DD-RSH-CAM's gap passes into these energies. Stiff modes rule the phonons' mean energy, so the Huang–Rhys factor is a lower bound. This hybrid's light wasn't checked against measurement.", "The levels on the other sites are only for information, and are from r²SCAN's energies in the first supercell, counted from HSE06's valence-band top. On Si1 it costs 0.02 eV less in mid-gap, and has (0/−1) at 0.18 eV, though not all of that is settled. On Si3 it costs 0.04 eV more in mid-gap, and has (0/−1) at 0.60 eV.", "No starting structure put a second hole into the first one's distortion, so a state with two may lie lower than any here, which would deepen its level or add one.", "The charge 0 is stable by only 0.08 eV, which is within this method's error, so it may not be stable at all. The larger supercell raises the level (+1/0) by 0.14 eV, or 4% of the gap. That move may be false, since the charge +1 wasn't run there and got no change.", "The remaining notes are on the crystal's structure and ground state.", "One structure of this formula that might lie lower, SiC (a second form in space group R3m, with 98 atoms in its primitive cell), went uncalculated, so the energy above the hull may be too low."]}, "run_times": {"this_property": ["Our DFT code, r²SCAN DFPT permittivity and Born charges with their ground state (12 atoms, 128 k-points, 128-point k-mesh for the density and further k-points of its own for the field's response): 18 s on 4 vCPUs (AMD EPYC 9R45).", "Our DFT code, RPA@r²SCAN dielectric matrix at one q-point with its ground state (12 atoms, 9 k-points, 1,113 empty bands, 150 eV screening cutoff): 16 s on 16 vCPUs (AMD EPYC).", "Our DFT code, DD-RSH-CAM single point (12 atoms, 128 k-points): 10 s on 16 vCPUs (AMD EPYC).", "Our DFT code, r²SCAN single point (12 atoms, 128 k-points): 3 s on 4 vCPUs (AMD EPYC).", "Our DFT code, HSE06 single point (12 atoms, 128 k-points): 12 s on 16 vCPUs (AMD EPYC).", "Our DFT code, r²SCAN single point with band energies (12 atoms, 200 k-points, bands at 4 k-points): 6 s on 4 vCPUs (AMD EPYC).", "Our DFT code, r²SCAN DFPT Γ-point phonons, permittivity and Born charges with their ground state (12 atoms, 128 k-points, 128-point k-mesh for the density and further k-points of its own for the field's response): 23 s on 16 vCPUs (AMD EPYC).", "pydefect, finite-size charge corrections, 40 runs: 1 to 11 s each on 4 vCPUs, summing to 2.2 min.", "Its runs, timed or not, include those on the perfect crystal, and the semilocal search for the defect's structures."]}}